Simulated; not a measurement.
{"formula": "NaFeO2", "space_group": "Pna2_1", "property": "refractive index and optical absorption", "method": {"name": "r²SCAN+U by independent particles, moved to HSE06's gap, without excitons, local fields, phonons or spin–orbit coupling", "program": "dft", "known_error": "We have no test on magnets, and in our tests on 54 other crystals with direct gaps over 1.2 eV, it missed the refractive index measured below the gap by 3% on average."}, "notes": ["In a magnet one shift for all transitions is crude, and those within an ion's own shell, which colour many such crystals, are missing.", "The onsets share the error of HSE06's gap. In our tests on 44 magnetic insulators of 3d metals, HSE06 missed the measured gap, mostly an edge of absorption, by 0.7 eV on average, and was usually too wide.", "Coordinates of k are in the reciprocal axes of the conventional cell.", "The remaining notes are on the crystal's structure and ground state.", "In our tests on oxides, the gap in r²SCAN with a U missed measured ones by 0.5 eV on average, and was about as often too wide as too narrow.", "r²SCAN+U can choose the wrong magnetic order, or give one to a crystal that really has none."], "structure": {"cell": {"a": 5.693, "b": 7.106, "c": 5.373}, "sites": [["Na", "4a", 0.0765, 0.1223, 0], ["Fe", "4a", 0.0691, 0.6268, 0.0135], ["O", "4a", 0.0452, 0.5897, 0.3575], ["O", "4a", 0.1129, 0.1611, 0.4316]], "relaxed_in": "r²SCAN+U (U = 2.5 eV on Fe)", "starting_structure": "a measured one from the Crystallography Open Database"}, "values": {"refractive_index_at_long_wavelengths": 1.83, "electronic_permittivity": 3.34, "refractive_index_at_589_nm": 1.88, "refractive_index_at_589_nm_by_polarisation": {"along a": 1.9, "along b": 1.87, "along c": 1.88}, "birefringence_at_long_wavelengths": 0.027, "birefringence_at_589_nm": 0.031, "abbe_number": 21, "onset_of_direct_absorption_at_1_per_μm_eV": 4.69, "onset_above_band_gap_eV": 0.03, "onset_of_direct_absorption_at_10_per_μm_eV": 4.79, "direct_absorption_at_589_nm_per_μm": 0, "efficiency_of_an_ideal_solar_cell_0.5_μm_thick_by_direct_absorption_percent": 0.0}, "ground_state": {"method": "r²SCAN+U", "program": "dft", "energy_above_hull_meV_per_atom": 0, "magnetic_order": "antiferromagnetic"}, "notes_on_the_results": {"notes": ["Every transition is moved up by 1.09 eV, which makes the least direct gap 4.66 eV, as in HSE06. That is also its band gap.", "The transition across r²SCAN+U's least direct gap, at the zone-boundary point k = (0.5, 0.5, 0.5), is weak: its Kane energy 2|p|²/m is 0.06 eV, as a mean over polarisations (0.00 along a, 0.09 along b and 0.10 along c). The first transition at that point whose mean Kane energy is 1 eV or more lies 2.84 eV higher.", "The polarisations' onsets lie close together: their spread, from where one reaches 1 per μm to where all do, is 0.04 eV.", "Up to 12 eV, the mean ε₂, smoothed by 0.1 eV, has 5 peaks, of which the lowest in energy and the most prominent are 5.4 at 5.4 eV, 4.7 at 7.0 eV, 2.4 at 8.1 eV and 2.1 at 10.9 eV."]}, "run_times": {"this_property": ["HSE06 single point with band energies (16 atoms, 36 k-points, bands at 7 k-points, spin-polarised): 53 s on 16 vCPUs (Intel Xeon Platinum 8488C).", "r²SCAN+U single point with independent-particle optics (16 atoms, 200 k-points, 100-point k-mesh for the optics, 142 bands, k·p interpolation between the k-points, spin-polarised): 55 s on 16 vCPUs (AMD EPYC).", "r²SCAN+U single point with independent-particle optics (16 atoms, 200 k-points, 1 k-point for the optics, 48 empty bands, spin-polarised): 52 s on 16 vCPUs (AMD EPYC).", "Together these used 43 vCPU-minutes."]}}